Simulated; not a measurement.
{"formula": "La2Pd2In", "space_group": "Cmmm", "property": "optical response and colour of a metal", "method": {"name": "r²SCAN", "program": "dft", "known_error": "In our tests on 21 metals, its reflectance near 633 nm missed the measured one by 4 percentage points in the median, but by 19 to 28 in copper, TiN and AuAl₂, and in an earlier test by 38 in VN."}, "notes": ["The spectrum is that of independent particles, without local fields or spin–orbit coupling. The free electrons' damping isn't calculated, but taken as 0.1 eV. The transitions between bands are smeared by 0.1 eV, and their lifetimes, which would smooth peaks and dips, are left out.", "A reflectance is a flat surface's at normal incidence, and the colour is that of its mirror reflection in daylight. They and ε are means over polarisations. The film is free-standing and has that mean ε, and the sunlight is AM1.5G. The sphere is far smaller than the wavelength, and a value for a range is a mean over photon energy. The dip is the lowest clear local minimum from 390 to 750 nm, and its place is only rough.", "r²SCAN misplaces the f levels of La, so the transitions from or to them are unreliable.", "The lowest plasmon is taken as the first energy at which ε₁ rises through zero with an ε₂ under 2, or under 5 if that zero is sharp. The strongest peak of energy loss can lie far higher. Over 8 eV ε₁ often grazes zero, so the plasmon can be many eV wide, and another zero could have counted. Its energy hasn't been tested against measurement."], "caution": "The crystal's structure or ground state is in some doubt; see the notes after the results.", "values": {"unscreened_plasma_energy_of_free_electrons_eV": 3.57, "least_unscreened_plasma_energy_over_polarisations_eV": 2.88, "polarisation_of_plasmon_and_onset": "along a", "lowest_plasmon_eV": 11.02, "interband_onset_eV": null, "reflectance_percent": {"450 nm": 41, "550 nm": 48, "633 nm": 49, "650 nm": 51}, "permittivity_at_633_nm": {"ε1": -1.1, "ε2": 14}, "dip_in_reflectance": {"wavelength_nm": 440, "reflectance_percent": 41}, "interband_ε2": {"0.5 eV": 54, "0.75 eV": 36, "1 eV": 23, "1.25 eV": 22, "1.5 eV": 22, "2 eV": 14, "3 eV": 12, "5 eV": 7.4}, "plasmonic_quality_−ε1/ε2_at_633_nm": 0.08, "colour_CIELAB": {"L*": 75, "a*": -1, "b*": 7, "C*": 7}, "sunlight_absorbed_by_an_opaque_piece_percent": 46, "daylight_through_a_10_nm_film_percent": 33, "width_of_hyperbolic_range_eV": 0.0, "absorption_of_a_small_sphere_in_water_um2_per_um3": {"400 to 700 nm": 19, "700 to 1350 nm": 6.5}, "mean_interband_ε2_from_800_to_2500_nm": 29}, "structure": {"cell": {"a": 4.221, "b": 15.396, "c": 3.916}, "sites": [["La", "4i", 0, 0.1328, 0], ["Pd", "4j", 0, 0.3113, 0.5], ["In", "2c", 0.5, 0, 0.5]], "relaxed_in": "r²SCAN", "starting_structure": "a calculated one from the Alexandria database"}, "ground_state": {"method": "r²SCAN", "program": "dft", "energy_above_hull_meV_per_atom": 22, "magnetic_order": "none"}, "notes_on_the_results": {"notes": ["The free electrons' plasma energy is 3.57 eV (4.2 along a, 2.9 along b and 3.5 along c). The plasmon is given for light polarised along a, where the crystal conducts best. That polarisation's ε₁ first rises through zero at 2.73 eV, but with an ε₂ of 9.0 that is too damped to count as a plasmon. The lowest zero that is sharp, or has little loss, is the plasmon at 11.02 eV.", "For light polarised along a, the ε₂ of the transitions between bands is already over 1 at 0.3 eV, the lowest energy that is looked at, so no onset is given. A clear window, in which it stays under 1 just above the plasmon, is looked for only where the plasmon lies under 5 eV.", "At 633 nm, by axis, ε is −6.2 + 15i along a, 1.4 + 11i along b and 1.3 + 16i along c. Depending on the polarisation, it reflects 59% along a, 41% along b and 48% along c, a contrast of 17 points by the unrounded values.", "The absorption of a small sphere of it in water has no strong, clear peak between 0.5 and 5 eV, but rises to 66 μm² per μm³ by 5 eV. The sphere's plasmon needs ε₁ near −3.5 and a small ε₂.", "From 1.10 eV to 2.72 eV, ε₁ is negative for one polarisation and positive for another, and that is the widest of several such stretches. But to count as hyperbolic it has to be larger in size than ε₂ in both, and no such range is 0.05 eV wide. Within that stretch it comes nearest at 2.45 eV, where ε is −2.8 + 10i along a, −0.55 + 13i along b and 3.3 + 12i along c.", "The remaining notes are on the crystal's structure and ground state.", "The crystal lies 22 meV per atom above another structure of this formula, one from the Materials Project in space group P4/mbm."]}, "run_times": {"this_property": ["r²SCAN single point with independent-particle optics (5 atoms, 448 k-points, 112-point k-mesh for the optics, 107 bands, k·p interpolation between the k-points): 1.8 min on 4 vCPUs (Intel Xeon)."]}}